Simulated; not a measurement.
{"formula": "SrIn2O4", "space_group": "Pnma", "property": "electric field gradients and quadrupole couplings", "method": {"name": "r²SCAN", "program": "dft", "known_error": "In our tests on 74 crystals, 83 quadrupole couplings of various elements lay typically 10% from the measured ones, and within 25% four times in five, though small ones can be far off."}, "notes": ["The gradients are for atoms at rest. Vzz is the tensor's principal value of largest size. A coupling is the size of eQVzz/h, for the isotope's tabulated quadrupole moment Q (Stone, IAEA, INDC(NDS)-0833, 2021). A site's number counts its element's sites in the structure's order.", "Spin–orbit coupling is left out, which can move the gradients at and beside In. In our tests it moved some heavy elements' by next to nothing, and Bi's in Bi₂Se₃ by over half.", "The remaining notes are on the crystal's structure and ground state.", "The gap in r²SCAN is typically 20 to 30% too narrow, by our tests."], "values": {"sites": {"Sr": {"Vzz_1e21_V_per_m2": -3.4, "asymmetry": 0.25, "isotope": "87Sr", "quadrupole_coupling_size_MHz": 25.0, "highest_NQR_line_MHz": 4.15}, "In1": {"Vzz_1e21_V_per_m2": -6.02, "asymmetry": 0.76, "Vzz_axis": "along c (towards a neighbouring O)", "isotope": "115In", "quadrupole_coupling_size_MHz": 112, "highest_NQR_line_MHz": 17.8}, "In2": {"Vzz_1e21_V_per_m2": -3.08, "asymmetry": 0.72, "Vzz_axis": "along b", "isotope": "115In", "quadrupole_coupling_size_MHz": 57.4, "highest_NQR_line_MHz": 9.16}, "O1": {"Vzz_1e21_V_per_m2": -2.51, "asymmetry": 0.78, "isotope": "17O", "quadrupole_coupling_size_MHz": 1.55, "highest_NQR_line_MHz": 0.426}, "O2": {"Vzz_1e21_V_per_m2": -4.11, "asymmetry": 0.15, "isotope": "17O", "quadrupole_coupling_size_MHz": 2.54, "highest_NQR_line_MHz": 0.76}, "O3": {"Vzz_1e21_V_per_m2": -2.94, "asymmetry": 0.01, "isotope": "17O", "quadrupole_coupling_size_MHz": 1.82, "highest_NQR_line_MHz": 0.547}, "O4": {"Vzz_1e21_V_per_m2": -5.48, "asymmetry": 0.47, "isotope": "17O", "quadrupole_coupling_size_MHz": 3.39, "highest_NQR_line_MHz": 0.978}}}, "structure": {"cell": {"a": 9.85, "b": 3.276, "c": 11.531}, "sites": [["Sr", "4c", 0.2442, 0.25, 0.1526], ["In", "4c", 0.0695, 0.25, 0.3887], ["In", "4c", 0.0812, 0.25, 0.8939], ["O", "4c", 0.0805, 0.25, 0.5745], ["O", "4c", 0.2933, 0.25, 0.8334], ["O", "4c", 0.3792, 0.25, 0.5211], ["O", "4c", 0.4774, 0.25, 0.2828]], "relaxed_in": "r²SCAN", "starting_structure": "a measured one from the Crystallography Open Database"}, "ground_state": {"method": "r²SCAN", "program": "dft", "energy_above_hull_meV_per_atom": 0, "magnetic_order": "none"}, "notes_on_the_results": {"notes": ["By Löwdin's projections, In1's p orbital along the axis of Vzz holds 0.41 electrons, and the two across it 0.39 each on average; In2's p orbital along the axis of Vzz holds 0.40 electrons, and the two across it 0.40 each on average. These counts move charge from anions to cations, so they compare only between sites with like neighbours, and to about 0.03 electron. So small an imbalance says little about the gradient."]}, "run_times": {"this_property": ["r²SCAN single point with electric field gradients (28 atoms, 108 k-points): 13 s on 16 vCPUs (AMD EPYC).", "r²SCAN single point (28 atoms, 108 k-points): 24 s on 16 vCPUs (AMD EPYC).", "Together these used 9.9 vCPU-minutes."]}}